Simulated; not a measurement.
{"formula": "C5H13KN2O9P2", "space_group": "P-1", "property": "spin–orbit splittings at the band edges", "method": {"name": "r²SCAN with spin–orbit coupling", "program": "dft", "known_error": "In our tests on 11 semiconductors with no atom heavier than tellurium, r²SCAN's split-off energies were typically 5% under the measured ones (in Carrier and Wei, arXiv:cond-mat/0403409), while its gaps are usually too narrow, and its spin splittings have had only one test against measurement (Sakano et al., arXiv:1205.3005)."}, "notes": ["The bands, and so the gap, were made self-consistent with spin–orbit coupling, with no atom moved.", "The crystal has an inversion, which with time reversal keeps every level twofold, so no band's spins are split.", "Coordinates of k are in the reciprocal axes of the conventional cell.", "The remaining notes are on the crystal's structure and ground state.", "The gap in r²SCAN+rVV10 is typically 20 to 30% too narrow, by our tests."], "structure": {"cell": {"a": 6.864, "b": 6.852, "c": 13.231, "alpha": 94.15, "beta": 104.1, "gamma": 93.01}, "sites": [["K", "2i", 0.2029, 0.2911, 0.4488], ["C", "2i", 0.2543, 0.2291, 0.9809], ["C", "2i", 0.2734, 0.2893, 0.8877], ["C", "2i", 0.3584, 0.8273, 0.2419], ["C", "2i", 0.4219, 0.7379, 0.0129], ["C", "2i", 0.4282, 0.6443, 0.1907], ["P", "2i", 0.2135, 0.7464, 0.3348], ["P", "2i", 0.426, 0.9942, 0.6946], ["O", "2i", 0.0055, 0.7913, 0.8301], ["O", "2i", 0.0868, 0.5618, 0.2847], ["O", "2i", 0.1, 0.9168, 0.3621], ["O", "2i", 0.1726, 0.5621, 0.6003], ["O", "2i", 0.2253, 0.9116, 0.1593], ["O", "2i", 0.2617, 0.1252, 0.6362], ["O", "2i", 0.3578, 0.8959, 0.7802], ["O", "2i", 0.3776, 0.6907, 0.4325], ["O", "2i", 0.4911, 0.8534, 0.618], ["N", "2i", 0.4459, 0.2143, 0.041], ["N", "2i", 0.4771, 0.3092, 0.8933], ["H", "2i", 0.0378, 0.3369, 0.2088], ["H", "2i", 0.1234, 0.8381, 0.8066], ["H", "2i", 0.1181, 0.5168, 0.6566], ["H", "2i", 0.123, 0.1955, 0.0092], ["H", "2i", 0.1147, 0.1041, 0.6423], ["H", "2i", 0.1612, 0.3217, 0.8195], ["H", "2i", 0.1552, 0.0208, 0.1842], ["H", "2i", 0.2933, 0.6468, 0.6307], ["H", "2i", 0.2607, 0.739, 0.9852], ["H", "2i", 0.2961, 0.544, 0.1562], ["H", "2i", 0.4004, 0.7756, 0.5007], ["H", "2i", 0.465, 0.4287, 0.752], ["H", "2i", 0.4936, 0.1658, 0.1164]], "relaxed_in": "r²SCAN+rVV10", "starting_structure": "a measured one from the Crystallography Open Database"}, "values": {"r²SCAN_gap_without_the_coupling_eV": 4.32, "r²SCAN_gap_with_the_coupling_eV": 4.32, "valence_top_at": "near k = (0, 0.12, 0.08)", "conduction_bottom_at": "zone-boundary point k = (0, 0.5, 0)", "valence_spin_splitting_meV": 0, "valence_spin_splitting_coefficient_α_eV_Å": 0, "conduction_spin_splitting_meV": 0, "conduction_spin_splitting_coefficient_α_eV_Å": 0}, "ground_state": {"method": "r²SCAN+rVV10", "program": "dft", "energy_above_hull_meV_per_atom": 177, "magnetic_order": "none"}, "notes_on_the_results": {"notes": ["Without the coupling, neither edge is a threefold level that lies clear of the other bands, so no split-off energy is given."]}, "run_times": {"this_property": ["r²SCAN single point, 2 runs (64 atoms): 13 s (24 k-points) and 25 s (72 k-points) on 16 vCPUs (AMD EPYC).", "r²SCAN single point with band energies, 2 runs (64 atoms, 24 k-points): 20 s (bands at 31 k-points) and 26 s (bands at 54 k-points) on 16 vCPUs (AMD EPYC).", "r²SCAN+SOC single point with band energies (64 atoms, 24 k-points, with a search for the band edges over many further k-points): 42 s on 16 vCPUs (AMD EPYC).", "Together these used 34 vCPU-minutes."]}}